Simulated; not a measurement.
{"formula": "Hf2Zr3Fe2", "space_group": "C2/m", "property": "magnetic ordering temperature, exchange couplings and magnons", "method": {"name": "r²SCAN linear response, with a classical Monte Carlo", "program": "The DFT code and UppASD 6.0.2"}, "notes": ["The spins are turned slightly, with all the electrons free to relax, and the energy is mapped on E = −Σ J e·e over pairs of unit vectors, so a positive J favours parallel spins.", "The Curie–Weiss temperature is much rougher than an ordering temperature, and can have the wrong sign where couplings compete.", "A coupling's neighbours are the number of such pairs that an atom of its first site has, on average.", "The values leave out spin–orbit coupling.", "The remaining notes are on the crystal's structure and ground state.", "r²SCAN puts the magnetic metals Cr, Fe and Co too low in energy beside many of their compounds, so one that has been made can seem unstable, most of all where that element is among its competing phases.", "r²SCAN can give a metal moments that are too large, or that the real one lacks, and can choose the wrong order."], "caution": "Some of these results are doubtful; see the notes after them.", "values": {"neel_temperature_K": 275, "mean_field_temperature_K": 378, "curie_weiss_temperature_K": 97, "model_keeps_the_order": true, "magnon_bandwidth_meV": 223, "fastest_magnon_speed_km_per_s": 59, "mean_spins_by_hirshfeld_partitioning_μB": {"Fe": 1.23}, "chief_couplings": [{"pair": "Fe–Fe", "distance_Å": 3.28, "neighbours": 2, "spins": "parallel", "J_meV": 23.1}, {"pair": "Fe–Fe", "distance_Å": 4.24, "neighbours": 2, "spins": "opposed", "J_meV": -5.7}, {"pair": "Fe–Fe", "distance_Å": 4.24, "neighbours": 1, "spins": "opposed", "J_meV": -3.8}, {"pair": "Fe–Fe", "distance_Å": 5.18, "neighbours": 2, "spins": "opposed", "J_meV": -2.1}, {"pair": "Fe–Fe", "distance_Å": 5.36, "neighbours": 2, "spins": "opposed", "J_meV": -2.8}, {"pair": "Fe–Fe", "distance_Å": 6.48, "neighbours": 1, "spins": "opposed", "J_meV": -10.0}, {"pair": "Fe–Fe", "distance_Å": 6.56, "neighbours": 2, "spins": "parallel", "J_meV": 5.8}]}, "structure": {"cell": {"a": 10.977, "b": 3.282, "c": 8.351, "beta": 115.7}, "sites": [["Hf", "4i", 0.3354, 0, 0.1759], ["Zr", "2a", 0, 0, 0], ["Zr", "4i", 0.1124, 0, 0.4333], ["Fe", "4i", 0.3213, 0, 0.7589]], "relaxed_in": "r²SCAN", "starting_structure": "a calculated one from the Alexandria database"}, "ground_state": {"method": "r²SCAN", "program": "dft", "energy_above_hull_meV_per_atom": 126, "magnetic_order": "antiferromagnetic"}, "notes_on_the_results": {"notes": ["In this calculation it is a metal. The moment on Hf (0.13 μB) counts as induced, and not as a spin. Induced moments are by Hirshfeld's partitioning. The spins of Fe are given the atoms' own moments, by Hirshfeld's partitioning, since the DFT code's figure for the moment that turns with each is much smaller, or of the other sign. The magnons depend on that choice, and are rough.", "All of one atom's couplings add up to: Fe +97.7 meV. In such a sum each counts as positive where it favours this order. The model fades them out between 12 and 24 Å, and each sum is of the faded ones, though the chief couplings are given whole. In the model, parallel spins lie 36 meV per spin above this order, with the structure held.", "In the model this order is stable against every small turn, so no spiral, canting or other order lies lower.", "The magnons are from linear spin-wave theory without anisotropy. The long waves' speed in the slowest direction couldn't be settled. The higher magnons would be broadened by the electrons' spin flips.", "The response is on a k-mesh of 735 points, with a smearing of 0.1 eV.", "A metal's distant couplings converge slowly. In our test on 142 metals of up to 16 atoms, by the force theorem, a k-mesh 1.5 times as fine, with the couplings faded out by 36 Å, changed the mean-field temperature by a median 1%. It changed those stiffnesses and magnon speeds that we would give as values by a median 3%, and one in ten by over 14%, and it reversed the order's stability against small turns in 9 of the metals."]}, "run_times": {"this_property": ["r²SCAN single point (7 atoms, 108 k-points, spin-polarised, light settings): 20 s on 4 vCPUs (AMD EPYC).", "r²SCAN single point with exchange couplings (7 atoms, 735 k-points, spin-polarised): 35 min on 16 vCPUs (Intel Xeon).", "UppASD, classical Heisenberg Monte Carlo temperature scan with the model's ground state and spin waves (2 spins and 857 couplings per cell, supercells of some thousands of spins): 7.7 min on 2 vCPUs (AMD EPYC).", "Together these used 9.5 vCPU-hours."]}}